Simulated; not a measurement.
{"material": "amorphous SiO₂/largely crystalline HfO₂ with an oxide layer of 75% Ta and 25% Lu", "family": "dipole layers between amorphous silica and largely crystalline hafnia", "design": {"dopant": "Lu", "codopant": "Ta", "share": 75}, "added_cations_1e14_per_cm2": {"Lu": 1.81, "Ta": 5.44}, "method": "Learned potentials made this structure. NEP89 quenched the two films, and PET-MAD relaxed them, and then, with every mass set to 25 u, melted the middle of the stack at 5000 K, held it at 3200 K for 4.5 ps, cooled it to 1400 K in 9 ps and then to 100 K, and relaxed it. r²SCAN at 500 eV (PAW, Γ point, dipole correction) then relaxed it for up to 12 steps, towards 0.12 eV/Å. Atoms tagged 0 stayed where the potentials put them, and those tagged 2 moved as one body. The undoped stacks' and crystalline oxides' values were calculated beforehand in the DFT code, with the same PAW files. A threshold shift is the vacuum step of a blank, which is the same stack with a layer of HfO₂, less this stack's.", "check_against_measurements": "This method missed its check: for six elements, differences between mean shifts were 0.32 V off, where 0.25 was allowed and predicting no change gives 0.44. That supports a large change's direction, and not its size. The other quantities are unchecked. No measured shift was compared for Lu.", "limits": "There is no silicon channel, gate metal or fixed charge, and the layer was put at the interface by hand. The potentials have no explicit long-range electrostatics. PET-MAD's energies favour large dipoles more than r²SCAN's do, so it probably exaggerates differences between layers. The slab's free faces can set its gap. The melt's height is fixed by an assumed volume for each oxide, which the added thickness mostly repeats.", "note": "This is one small glass. Its step scatters from glass to glass by 0.6 to 1.2 V, depending on the layer, so only the mean of many is a prediction. A state's shares are as the DFT code divides it among the atoms, and another division would give other shares.", "zero_of_the_shifts": "The blank only adds HfO₂ to HfO₂, which should shift nothing, yet its vacuum step lies 0.26 ± 0.05 V from that of the stack with no layer, for an unknown cause. So the zero of these shifts is unsure by about that much, and those from the blank were mostly more negative than the measured ones.", "threshold_shift_of_all_cells_V": {"mean": 0.035, "standard_error": 0.078, "cells": 127, "mean_from_the_stack_with_no_layer": 0.296}, "r2SCAN": {"vacuum_step_hafnia_less_silica_eV": -0.871, "slab_gap_eV": 3.372, "highest_filled_state_shares": {"Si": 0.0, "O": 0.95, "Hf": 0.05, "Ta": 0.0, "Lu": 0.0}, "lowest_empty_state_shares": {"Si": 0.0, "O": 0.34, "Hf": 0.09, "Ta": 0.55, "Lu": 0.02}, "threshold_shift_V": -0.907, "largest_force_left_eV_per_angstrom": 0.092, "dopants": {"Lu": {"effective_coordination_number": 5.23, "oxygen_bond_angstrom": 2.192, "share_of_its_oxygens_on_Si": 0.75, "share_of_its_oxygens_on_Hf": 0.33}, "Ta": {"effective_coordination_number": 4.83, "oxygen_bond_angstrom": 1.931, "share_of_its_oxygens_on_Si": 0.11, "share_of_its_oxygens_on_Hf": 0.78}}, "Si_O_Si_bridges": 42, "oxygens_on_one_Si": 12, "O_O_bonds": 0}, "structure_from_the_learned_potentials": {"cell_angstrom": [10.5, 10.5, 30.0], "elements": "Si O O Si O O O O O O O O O O Si O O O O Si O Si O Si O O O Si O O Si O Si Si O O O O O Si O O Si Si Si Si Si O O O O O O Si Si O O O Si Si Si Si O O O O O O Si Si O O O O O Hf O O Hf Hf O O O Hf Hf O Hf O Hf O O Hf O O O O O O O O O O Hf Hf O Hf O Hf Hf Hf O O Hf O O O O O O O O Hf O O O O O O Hf O O Hf O Hf Hf O Hf O Hf Hf Hf O O O O O O O O O O O Ta Ta O Ta O O Lu O O O O O O Ta Lu O Ta Ta", "tags": "01100000110010110111111101010010011001101110101111100110110000110000011012222112121222122211122222122121112111112111221112112121122211112221212211111111111111111111111111", "positions_angstrom": [[5.218, 5.362, 8.239], [4.98, 4.57, 12.279], [8.607, 3.477, 9.815], [4.324, 3.213, 6.35], [1.137, 1.319, 6.166], [6.629, 0.207, 6.368], [0.399, 10.289, 8.32], [4.559, 6.758, 7.68], [2.838, 3.54, 10.69], [9.847, 1.9, 12.819], [2.836, 3.386, 5.708], [2.194, 7.564, 6.896], [0.968, 8.377, 10.171], [7.838, 1.337, 8.486], [1.569, 3.176, 9.684], [8.89, 5.916, 10.255], [4.456, 1.588, 6.479], [8.906, 8.696, 9.88], [7.13, 7.164, 11.356], [8.689, 7.414, 10.868], [5.462, 5.605, 9.774], [4.394, 9.848, 9.677], [3.494, 0.257, 10.672], [3.654, 3.599, 12.136], [0.028, 6.51, 5.748], [0.041, 10.184, 11.678], [10.154, 7.907, 7.901], [0.538, 8.658, 11.714], [5.563, 3.87, 5.474], [4.366, 4.037, 7.773], [0.46, 1.251, 11.887], [4.326, 9.26, 6.528], [7.028, 4.199, 6.176], [9.549, 4.73, 9.328], [9.772, 7.675, 12.067], [3.38, 8.829, 8.892], [7.637, 2.713, 6.384], [6.464, 9.36, 15.676], [2.852, 4.248, 13.429], [1.472, 2.885, 6.445], [5.51, 9.131, 10.649], [8.49, 7.69, 15.077], [5.957, 0.442, 15.842], [0.607, 7.782, 6.578], [3.336, 8.428, 13.183], [0.201, 0.11, 6.699], [7.582, 8.937, 14.557], [4.232, 2.095, 12.44], [7.779, 1.172, 11.189], [5.732, 6.126, 15.732], [5.55, 2.272, 19.27], [1.792, 2.91, 8.036], [9.182, 0.542, 6.387], [5.949, 8.194, 11.874], [7.563, 2.102, 9.875], [9.522, 5.233, 7.797], [6.187, 2.874, 10.076], [0.759, 1.955, 10.427], [10.381, 8.952, 9.133], [7.81, 1.194, 6.884], [5.103, 0.162, 6.92], [3.623, 8.076, 7.467], [0.58, 4.472, 9.744], [4.532, 7.494, 12.431], [5.194, 0.178, 8.528], [0.514, 9.245, 5.864], [6.644, 5.122, 7.471], [0.252, 3.848, 5.972], [9.777, 5.136, 6.21], [3.398, 0.74, 12.228], [7.748, 3.533, 13.223], [8.309, 4.967, 5.488], [2.212, 4.602, 18.918], [5.483, 8.58, 22.701], [5.484, 5.862, 22.517], [1.986, 7.116, 24.098], [1.986, 5.862, 22.517], [3.346, 5.165, 15.997], [8.84, 6.063, 20.374], [5.481, 1.86, 24.09], [7.037, 1.0, 16.949], [3.731, 0.568, 24.455], [5.386, 9.718, 18.893], [7.232, 9.698, 22.987], [0.234, 4.453, 23.004], [1.98, 3.336, 22.708], [3.666, 8.564, 19.219], [7.23, 3.008, 24.524], [8.98, 1.861, 24.093], [8.983, 3.339, 22.712], [0.676, 6.164, 15.667], [0.212, 3.812, 18.743], [5.021, 4.712, 18.512], [7.232, 8.262, 24.521], [1.976, 0.612, 22.503], [8.987, 5.867, 22.523], [8.98, 0.614, 22.504], [1.985, 8.583, 22.7], [7.058, 7.259, 20.523], [0.231, 3.007, 24.526], [5.481, 0.61, 22.503], [2.911, 2.05, 18.188], [3.733, 4.45, 22.997], [0.14, 9.127, 18.977], [0.188, 5.048, 20.73], [5.567, 5.905, 20.364], [3.735, 8.264, 24.519], [2.098, 5.946, 20.419], [7.907, 1.29, 13.186], [1.789, 7.756, 16.076], [9.487, 5.519, 18.441], [3.852, 4.587, 20.851], [5.484, 7.114, 24.099], [2.216, 10.034, 18.62], [1.604, 7.633, 19.502], [0.812, 2.342, 19.973], [7.23, 0.566, 24.46], [3.736, 5.819, 24.472], [3.706, 9.9, 20.828], [7.87, 7.453, 17.641], [9.313, 7.945, 19.857], [3.734, 9.699, 22.983], [7.247, 4.767, 20.783], [9.016, 2.588, 18.418], [7.234, 5.819, 24.477], [0.484, 3.686, 16.807], [8.984, 8.585, 22.709], [0.457, 9.984, 20.77], [1.912, 0.834, 20.387], [5.484, 3.335, 22.705], [0.241, 5.82, 24.48], [1.98, 1.86, 24.091], [3.625, 1.96, 20.789], [5.404, 0.61, 20.403], [7.26, 8.752, 19.162], [4.374, 0.511, 16.325], [0.235, 9.701, 22.985], [0.228, 0.566, 24.46], [8.986, 7.118, 24.105], [1.632, 4.152, 15.309], [7.233, 4.453, 23.002], [8.559, 10.131, 14.088], [3.731, 3.008, 24.521], [0.238, 8.264, 24.519], [2.216, 2.165, 15.478], [8.486, 5.072, 15.795], [3.859, 9.952, 13.137], [1.838, 8.343, 12.592], [6.646, 8.743, 13.197], [3.283, 7.496, 17.367], [8.926, 2.078, 15.441], [7.075, 10.028, 20.793], [4.652, 6.055, 17.183], [2.418, 0.78, 16.654], [1.896, 1.142, 12.631], [8.96, 1.189, 17.289], [5.409, 7.209, 18.591], [1.974, 9.696, 15.694], [4.406, 5.695, 14.056], [8.784, 10.058, 18.413], [3.233, 7.527, 14.517], [0.351, 0.73, 17.221], [6.281, 1.169, 14.414], [0.059, 8.089, 17.149], [3.845, 7.104, 20.592], [9.181, 6.702, 16.628], [6.712, 4.618, 11.027], [0.146, 4.198, 13.961], [3.896, 3.164, 19.332], [9.0, 3.742, 14.602]]}, "structure_after_r2SCAN": {"cell_angstrom": [10.5, 10.5, 30.0], "elements": "Si O O Si O O O O O O O O O O Si O O O O Si O Si O Si O O O Si O O Si O Si Si O O O O O Si O O Si Si Si Si Si O O O O O O Si Si O O O Si Si Si Si O O O O O O Si Si O O O O O Hf O O Hf Hf O O O Hf Hf O Hf O Hf O O Hf O O O O O O O O O O Hf Hf O Hf O Hf Hf Hf O O Hf O O O O O O O O Hf O O O O O O Hf O O Hf O Hf Hf O Hf O Hf Hf Hf O O O O O O O O O O O Ta Ta O Ta O O Lu O O O O O O Ta Lu O Ta Ta", "tags": "01100000110010110111111101010010011001101110101111100110110000110000011012222112121222122211122222122121112111112111221112112121122211112221212211111111111111111111111111", "positions_angstrom": [[5.218, 5.362, 8.239], [5.092, 4.63, 12.195], [8.675, 3.516, 9.77], [4.324, 3.213, 6.35], [1.137, 1.319, 6.166], [6.629, 0.207, 6.368], [0.399, 10.289, 8.32], [4.559, 6.758, 7.68], [2.917, 3.647, 10.586], [9.946, 2.124, 12.725], [2.836, 3.386, 5.708], [2.194, 7.564, 6.896], [0.974, 8.424, 10.182], [7.838, 1.337, 8.486], [1.619, 3.246, 9.653], [8.937, 5.966, 10.268], [4.456, 1.588, 6.479], [8.911, 8.73, 9.876], [7.171, 7.241, 11.374], [8.73, 7.467, 10.887], [5.479, 5.652, 9.762], [4.377, 9.873, 9.649], [3.48, 0.308, 10.614], [3.734, 3.724, 12.018], [0.028, 6.51, 5.748], [0.037, 10.294, 11.662], [10.154, 7.907, 7.901], [0.549, 8.775, 11.711], [5.563, 3.87, 5.474], [4.366, 4.037, 7.773], [0.514, 1.354, 11.846], [4.326, 9.26, 6.528], [7.028, 4.199, 6.176], [9.605, 4.779, 9.332], [9.807, 7.763, 12.08], [3.38, 8.829, 8.892], [7.637, 2.713, 6.384], [6.453, 9.714, 15.549], [2.918, 4.462, 13.25], [1.472, 2.885, 6.445], [5.557, 9.205, 10.56], [8.47, 7.989, 14.87], [5.976, 0.814, 15.672], [0.607, 7.782, 6.578], [3.404, 8.585, 13.079], [0.201, 0.11, 6.699], [7.55, 9.237, 14.43], [4.25, 2.21, 12.337], [7.83, 1.296, 11.168], [5.839, 6.525, 15.433], [5.574, 2.78, 18.837], [1.792, 2.91, 8.036], [9.182, 0.542, 6.387], [5.995, 8.313, 11.799], [7.599, 2.173, 9.833], [9.522, 5.233, 7.797], [6.24, 2.973, 10.003], [0.839, 2.016, 10.384], [10.381, 8.952, 9.133], [7.81, 1.194, 6.884], [5.103, 0.162, 6.92], [3.623, 8.076, 7.467], [0.64, 4.552, 9.733], [4.562, 7.614, 12.308], [5.194, 0.178, 8.528], [0.514, 9.245, 5.864], [6.644, 5.122, 7.471], [0.252, 3.848, 5.972], [9.777, 5.136, 6.21], [3.429, 0.852, 12.15], [7.872, 3.891, 13.019], [8.309, 4.967, 5.488], [2.247, 5.088, 18.535], [5.562, 9.169, 22.322], [5.564, 6.45, 22.137], [2.066, 7.704, 23.719], [2.065, 6.451, 22.137], [3.472, 5.452, 15.8], [8.904, 6.604, 20.035], [5.56, 2.449, 23.71], [7.059, 1.419, 16.739], [3.811, 1.156, 24.075], [5.45, 10.237, 18.545], [7.312, 10.286, 22.608], [0.313, 5.042, 22.625], [2.06, 3.924, 22.328], [3.751, 9.071, 18.878], [7.309, 3.596, 24.145], [9.059, 2.449, 23.713], [9.062, 3.927, 22.332], [0.75, 6.534, 15.465], [0.26, 4.253, 18.426], [5.1, 5.236, 18.213], [7.311, 8.85, 24.141], [2.056, 1.2, 22.124], [9.066, 6.455, 22.143], [9.059, 1.202, 22.124], [2.064, 9.171, 22.321], [7.123, 7.803, 20.214], [0.31, 3.595, 24.146], [5.561, 1.198, 22.123], [2.883, 2.477, 17.965], [3.812, 5.039, 22.617], [0.198, 9.649, 18.639], [0.262, 5.575, 20.375], [5.639, 6.45, 20.018], [3.814, 8.852, 24.14], [2.152, 6.463, 20.042], [7.989, 1.59, 13.13], [1.808, 8.171, 15.839], [9.575, 5.953, 18.121], [3.905, 5.136, 20.473], [5.563, 7.702, 23.72], [2.302, 10.497, 18.255], [1.651, 8.149, 19.155], [0.854, 2.881, 19.728], [7.309, 1.154, 24.08], [3.816, 6.407, 24.092], [3.783, 10.469, 20.448], [7.941, 7.826, 17.428], [9.404, 8.46, 19.548], [3.813, 10.287, 22.604], [7.312, 5.311, 20.409], [9.059, 3.019, 18.177], [7.313, 6.408, 24.098], [0.4, 4.036, 16.452], [9.063, 9.173, 22.33], [0.55, 10.55, 20.387], [2.013, 1.383, 20.007], [5.563, 3.923, 22.326], [0.32, 6.408, 24.1], [2.059, 2.449, 23.712], [3.716, 2.54, 20.479], [5.493, 1.158, 20.028], [7.296, 9.251, 18.824], [4.393, 0.9, 16.114], [0.314, 10.289, 22.606], [0.308, 1.154, 24.081], [9.065, 7.706, 23.726], [1.705, 4.549, 15.075], [7.312, 5.041, 22.622], [8.556, 10.411, 13.989], [3.81, 3.596, 24.141], [0.317, 8.852, 24.139], [2.246, 2.574, 15.274], [8.551, 5.438, 15.535], [3.965, 10.088, 13.046], [1.874, 8.512, 12.574], [6.631, 8.981, 13.087], [3.309, 7.902, 17.103], [8.932, 2.404, 15.159], [7.152, 10.585, 20.415], [4.738, 6.538, 16.875], [2.45, 1.15, 16.403], [1.935, 1.203, 12.604], [8.992, 1.636, 17.029], [5.48, 7.744, 18.257], [2.025, 10.091, 15.39], [4.524, 5.868, 13.868], [8.812, 10.495, 18.088], [3.338, 7.725, 14.424], [0.379, 1.088, 17.003], [6.292, 1.508, 14.234], [0.067, 8.53, 16.839], [3.9, 7.637, 20.246], [9.25, 7.073, 16.401], [6.833, 4.708, 10.97], [0.25, 4.603, 13.684], [3.936, 3.686, 18.991], [9.137, 4.12, 14.391]]}, "run_times": ["melt and quench of 2 cells with the learned potential PET-MAD, 64 runs (170 atoms): 3,289 to 6,056 s each on 4 vCPUs (AMD EPYC, Intel Xeon).", "r²SCAN relaxation, 127 runs (170 atoms): 133 to 1,243 s each on 16 vCPUs (AMD EPYC, Intel Xeon).", "HSE06 single point, 4 runs (170 atoms): 658 to 1,104 s each on 16 vCPUs (AMD EPYC, Intel Xeon)."]}